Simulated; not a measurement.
{"formula": "BaLaAgSe3", "space_group": "Cmcm", "property": "effective masses", "method": {"name": "r²SCAN+rVV10 without spin–orbit coupling or phonons, as the bare bands' conductivity masses, averaged over each edge's carriers at 300 K", "program": "Our DFT code and BoltzTraP2 26.3.1", "known_error": "In our tests against HSE06 with spin–orbit coupling, r²SCAN's mean masses were 8% off for the electrons of 12 semiconductors and 13% off for the holes of nine, which were mostly too light."}, "notes": ["A carrier's mass is the harmonic mean over directions.", "The distance to the next band is the least at one k-point, among the states within 0.1 eV of the edge.", "Coordinates of k are in the reciprocal axes of the conventional cell.", "The remaining notes are on the crystal's structure and ground state.", "r²SCAN+rVV10 puts Cu's and Ag's filled d levels too high, so such a compound's gap is typically 0.6 to 1.1 eV too narrow, and can close."], "values": {"electron_mass_mₑ": 0.78, "electron_masses_by_direction_mₑ": {"along a": 0.51, "along b": 1.0, "along c": 1.1}, "electron_density_of_states_mass_mₑ": 0.82, "effective_density_of_conduction_states_at_300_K_per_cm3": 1.9e+19, "conduction_bottom_at": "zone-boundary point k = (0, 1, 0)", "distance_to_the_next_conduction_band_eV": 0.31, "hole_mass_mₑ": 0.98, "hole_masses_by_direction_mₑ": {"along a": 0.73, "along b": 1.1, "along c": 1.3}, "hole_density_of_states_mass_mₑ": 1.1, "effective_density_of_valence_states_at_300_K_per_cm3": 2.9e+19, "valence_top_at": "Γ", "distance_to_the_next_valence_band_eV": 0.0}, "structure": {"cell": {"a": 4.375, "b": 14.167, "c": 11.079}, "sites": [["Ag", "4c", 0, 0.4714, 0.25], ["Ba", "4c", 0, 0.7497, 0.25], ["La", "4a", 0, 0, 0], ["Se", "4c", 0, 0.0813, 0.25], ["Se", "8f", 0, 0.3591, 0.0605]], "relaxed_in": "r²SCAN+rVV10", "starting_structure": "a calculated one from the Alexandria database"}, "ground_state": {"method": "r²SCAN+rVV10", "program": "our DFT code", "energy_above_hull_meV_per_atom": 0, "magnetic_order": "none"}, "repeats": [{"of": "a calculation of effective masses", "report": ["Carrier masses, on the structure that our DFT code relaxed, by BoltzTraP2 on VASP's bands in r²SCAN+rVV10 without spin–orbit coupling, whose gap is 1.86 eV. They are averaged over the carriers in all of a band edge's valleys at 300 K, with one relaxation time. Below, k is in the reciprocal axes of the conventional cell.", "Electrons, whose edge lies at the zone-boundary point k = (0, 1, 0): 0.51 mₑ along a, 1.01 along b and 1.11 along c, with a harmonic mean of 0.78. Their density-of-states mass, with all bands and valleys, is 0.82 mₑ. At the edge's own wavevector, the next band lies 0.56 eV higher. Among the states within 0.1 eV of the edge, that vertical distance falls to about 0.31 eV.", "Holes, whose edge lies at Γ: 0.74 mₑ along a, 1.07 along b and 1.31 along c, with a harmonic mean of 0.98. Their density-of-states mass, with all bands and valleys, is 1.09 mₑ. At the edge's own wavevector, the next band lies 0.04 eV lower. Among the states within 0.1 eV of the edge, that vertical distance falls to zero.", "Each run chooses its own uniform k-mesh, which here has 160 points, so part of any difference from another run may be the mesh's."], "run_times": {"this_calculation": ["BoltzTraP2, band interpolation and Boltzmann transport (12 atoms, 6 bands, 485 irreducible k-points): 13 s on 4 vCPUs (AMD EPYC)."]}}], "run_times": {"this_property": ["Our DFT code, r²SCAN+rVV10 single point with band energies, 6 runs (12 atoms, 24 k-points): from 8 s (bands at 42 k-points) to 20 s (bands at 164 k-points) on 16 vCPUs (AMD EPYC), summing to 94 s.", "BoltzTraP2, band interpolation and Boltzmann transport (12 atoms, 6 bands, 485 irreducible k-points): 12 s on 4 vCPUs (AMD EPYC).", "Together these used 26 vCPU-minutes."]}}